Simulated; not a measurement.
{"formula": "Sr3Hf2VO9", "space_group": "C2/m", "property": "band gap and magnetic moments under pressure", "method": {"name": "r²SCAN+U (U = 1 eV on V), from cells of slightly less and more volume with the shape and atoms relaxed, at 0 K", "program": "dft", "known_error": "In our tests of r²SCAN on nine mostly stiff crystals without moments, the gap's dE/d ln V was on average 1.0 eV from the measured one and its dE/dP 7 meV per GPa, though a soft crystal's error per GPa can be many times that, and those tests say nothing of a magnet's slopes."}, "notes": ["The slopes leave out spin–orbit coupling, which can change them.", "The remaining notes are on the crystal's structure and ground state.", "r²SCAN+U can choose the wrong magnetic order, or give one to a crystal that really has none.", "A U can give moments to a compound with one d electron that really has none, as it does the metal SrVO₃, and VO₂, whose ions really pair.", "With a U, an order of the d orbitals can distort a crystal far more than it really does."], "structure": {"cell": {"a": 9.811, "b": 5.729, "c": 6.98, "beta": 91.06}, "sites": [["Sr", "2a", 0, 0, 0], ["Sr", "4i", 0.3338, 0, 0.3355], ["Hf", "4i", 0.3313, 0, 0.8251], ["V", "2c", 0, 0, 0.5], ["O", "2b", 0, 0.5, 0], ["O", "4e", 0.25, 0.25, 0], ["O", "4i", 0.143, 0, 0.6767], ["O", "8j", 0.0948, 0.2451, 0.3509]], "relaxed_in": "r²SCAN+U (U = 1 eV on V)", "starting_structure": "a calculated one from the Alexandria database"}, "values": {"gap_slope_with_pressure_meV_per_GPa": -8.6, "gap_slope_with_log_volume_eV": 1.47, "least_direct_gap_slope_with_log_volume_eV": 1.46, "log_moment_slope_with_log_volume": 0.5, "hydrostatic_bulk_modulus_GPa": 172}, "ground_state": {"method": "r²SCAN+U", "program": "dft", "energy_above_hull_meV_per_atom": 34, "band_gap_eV": 1.14, "band_gap_with_spin_orbit_eV": 1.14, "magnetic_order": "antiferromagnetic"}, "notes_on_the_results": {"notes": ["With 2% less and more volume (steps of 0.02 in ln V), and the shape and atoms relaxed, in the same magnetic order, the pressure changes by +3.58 and −3.28 GPa, which is a bulk modulus of 172 GPa. Each 1% of volume changes a by 0.32%, b by 0.35% and c by 0.33%, and the angles too.", "The r²SCAN+U gap changes by −28 meV when squeezed and by +31 meV when stretched, so dE/d ln V is 1.47 eV and dE/dP is −8.6 meV per GPa.", "The gap stays direct, so the least direct gap has nearly the same slope.", "The integral of the spin density's size, which is 0.08 μB per atom, changes by −0.96% when squeezed and by +1.05% when stretched, so d ln m/d ln V is 0.50.", "The remaining notes are on the crystal's structure and ground state.", "The crystal's relaxation began in space group P-3m1 with 15 atoms in the primitive cell, and didn't keep that symmetry."]}, "run_times": {"this_property": ["r²SCAN+U relaxation in a fixed cell, 9 runs (30 atoms, 112 k-points, spin-polarised): from 2.8 min (4 steps) to 5.1 min (7 steps) on 16 vCPUs (AMD EPYC), summing to 35 min.", "r²SCAN+U single point with band energies, 3 runs (30 atoms, 112 k-points, bands at 76 k-points, spin-polarised): 64 s to 2.0 min each on 16 vCPUs, summing to 4.7 min.", "Together these used 11 vCPU-hours."]}}